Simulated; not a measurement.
{"formula": "C6H6CdINO3", "space_group": "P-1", "property": "effective masses", "method": {"name": "r²SCAN+rVV10 without spin–orbit coupling or phonons, as the bare bands' conductivity masses, averaged over each edge's carriers at 300 K", "program": "The DFT code and BoltzTraP2 26.3.1"}, "notes": ["A carrier's mass is the harmonic mean over directions.", "The distance to the next band is the least at one k-point, among the states within 0.1 eV of the edge.", "Spin–orbit coupling on its heavy atoms can change the masses markedly.", "Values are capped at 50 mₑ. A heavier mass is only rough, and the interpolation's noise can make it far too light.", "Coordinates of k are in the reciprocal axes of the conventional cell.", "The remaining notes are on the crystal's structure and ground state.", "The gap in r²SCAN+rVV10 is typically 20 to 30% too narrow, by our tests.", "With spin–orbit coupling a gap in r²SCAN+rVV10 is usually too narrow, so it needn't be nearer the real one than the gap without."], "caution": "Some of these results are doubtful; see the notes after them.", "structure": {"cell": {"a": 7.363, "b": 7.991, "c": 8.86, "alpha": 104.05, "beta": 93.16, "gamma": 114.25}, "sites": [["N", "2i", 0.2124, 0.3476, 0.1998], ["H", "2i", 0.1553, 0.2045, 0.3699], ["H", "2i", 0.2699, 0.4706, 0.0179], ["H", "2i", 0.2897, 0.9255, 0.9436], ["H", "2i", 0.3254, 0.2036, 0.8434], ["H", "2i", 0.3631, 0.1194, 0.5264], ["H", "2i", 0.3854, 0.322, 0.6205], ["Cd", "2i", 0.2009, 0.614, 0.361], ["C", "2i", 0.1949, 0.2001, 0.2532], ["C", "2i", 0.2116, 0.8888, 0.2318], ["C", "2i", 0.2234, 0.0462, 0.1651], ["C", "2i", 0.2583, 0.3476, 0.0554], ["C", "2i", 0.2687, 0.0454, 0.0145], ["C", "2i", 0.2873, 0.1987, 0.9592], ["O", "2i", 0.1959, 0.735, 0.1412], ["O", "2i", 0.2191, 0.9169, 0.3809], ["O", "2i", 0.4451, 0.2332, 0.6173], ["I", "2i", 0.245, 0.5766, 0.6741]], "relaxed_in": "r²SCAN+rVV10", "starting_structure": "a measured one from the Crystallography Open Database"}, "values": {"electron_mass_mₑ": 7.0, "electron_masses_by_direction_mₑ": {"at 5° from b": 4.0, "at 13° from the normal to the bc plane": 5.8, "at 2° from the normal to the ab plane": "over 50"}, "electron_density_of_states_mass_mₑ": 7.0, "effective_density_of_conduction_states_at_300_K_per_cm3": 4.7e+20, "conduction_bottom_at": "zone-boundary point k = (0, 0, 0.5)", "distance_to_the_next_conduction_band_eV": 0.1, "hole_mass_mₑ": 9.6, "hole_masses_by_direction_mₑ": {"at 17° from the normal to the ab plane": 5.2, "at 19° from [110]": 10, "at 17° from [1−10]": 42}, "hole_density_of_states_mass_mₑ": 11, "effective_density_of_valence_states_at_300_K_per_cm3": 8.6e+20, "valence_top_at": "near k = (0.33, −0.27, 0.5)", "distance_to_the_next_valence_band_eV": 0.08}, "ground_state": {"method": "r²SCAN+rVV10", "program": "dft", "energy_above_hull_meV_per_atom": 163, "magnetic_order": "none"}, "notes_on_the_results": {"notes": ["Electrons, whose edge lies at the zone-boundary point k = (0, 0, 0.5): 4.02 mₑ at 5° from b, 5.78 at 13° from the normal to the bc plane and 120 at 2° from the normal to the ab plane, with a harmonic mean of 6.97. Their density-of-states mass, with all bands and valleys, is 7.02 mₑ. At the edge's own wavevector, the next band lies 0.35 eV higher. Among the states within 0.1 eV of the edge, that vertical distance falls to about 0.10 eV.", "HSE06 puts the valence top at zone-boundary point k = (0, 0.5, −0.5), so the holes' masses may differ from these."], "on_the_method": {"known_error": "We have no test on bands as narrow as its electrons' and holes', whose masses depend strongly on the functional, and whose real carriers often hop as small polarons."}}, "run_times": {"this_property": ["r²SCAN+rVV10 single point with band energies, 5 runs (36 atoms, 3×3×3 k-mesh): from 9 s (bands at 1 k-point) to 57 s (bands at 320 k-points) on 16 vCPUs (AMD EPYC), summing to 2.7 min.", "BoltzTraP2, band interpolation and Boltzmann transport (36 atoms, 9 bands, 326 irreducible k-points): 7 s on 4 vCPUs (AMD EPYC).", "Together these used 44 vCPU-minutes."]}}